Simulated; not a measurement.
{"formula": "YNi9Cu2", "space_group": "P4/mbm", "property": "electric field gradients and quadrupole couplings", "method": {"name": "r²SCAN", "program": "our DFT code", "known_error": "In our tests on 74 crystals, none a known magnet or with a U, 83 quadrupole couplings lay typically 10% from the measured ones, but small ones can be far off, and in four salts with nearly degenerate d orbitals Fe's Mössbauer splittings were mostly 1.6 to 3 times too large."}, "notes": ["The gradients are for atoms at rest. Vzz is the tensor's principal value of largest size. A coupling is the size of eQVzz/h, for the isotope's tabulated quadrupole moment Q (Stone, IAEA, INDC(NDS)-0833, 2021). A site's number counts its element's sites in the structure's order.", "The gradients are those of the magnetic state, whose order, uneven filling of the orbitals or slight distortion can give a site a gradient or an asymmetry that the structure's symmetry forbids. Where it makes a site's atoms differ, the largest is given. An NQR line leaves out the hyperfine field of that order, which would split it.", "The remaining notes are on the crystal's structure and ground state.", "r²SCAN can give a metal moments that are too large, or that the real one lacks, and can choose the wrong order."], "caution": "Some of these results are doubtful; see the notes after them.", "values": {"sites": {"Y": {"Vzz_1e21_V_per_m2": -3.37, "asymmetry": 0.0}, "Ni1": {"Vzz_1e21_V_per_m2": -1.01, "asymmetry": 0.07, "isotope": "61Ni", "quadrupole_coupling_size_MHz": 3.95, "highest_NQR_line_MHz": 1.98}, "Ni2": {"Vzz_1e21_V_per_m2": -1.44, "asymmetry": 0.58, "isotope": "61Ni", "quadrupole_coupling_size_MHz": 5.62, "highest_NQR_line_MHz": 2.97}, "Ni3": {"Vzz_1e21_V_per_m2": -1.17, "asymmetry": 0.25, "isotope": "61Ni", "quadrupole_coupling_size_MHz": 4.56, "highest_NQR_line_MHz": 2.3}, "Cu": {"Vzz_1e21_V_per_m2": 0.97, "asymmetry": 0.85, "Vzz_axis": "at right angles to c", "isotope": "63Cu", "quadrupole_coupling_size_MHz": 5.15, "highest_NQR_line_MHz": 2.87}}}, "structure": {"cell": {"a": 7.919, "c": 4.665}, "sites": [["Y", "2a", 0, 0, 0], ["Ni", "2c", 0, 0.5, 0.5], ["Ni", "8j", 0.066, 0.2113, 0.5], ["Ni", "8k", 0.1785, 0.6785, 0.239], ["Cu", "4g", 0.3856, 0.8856, 0]], "relaxed_in": "r²SCAN", "starting_structure": "a calculated one from the Alexandria database"}, "ground_state": {"method": "r²SCAN", "program": "our DFT code", "energy_above_hull_meV_per_atom": 25, "magnetic_order": "ferromagnetic"}, "notes_on_the_results": {"notes": ["By Löwdin's projections, Cu's d orbitals hold 9.76 electrons, and dxy + dx²−y² − (dxz + dyz)/2 − dz² is 0.00, with z along the axis of Vzz. These counts move charge from anions to cations, so they compare only between sites with like neighbours, and to about 0.03 electron. A positive imbalance makes Vzz more positive, but uneven p orbitals, which aren't counted, often outweigh it.", "The gradient at Ni1, Ni2 and Ni3 is less sure than the known error says. In our repeats of gradients over 0.3 × 10²¹ V/m² that passed our other checks, our DFT code's and VASP's sizes differed by over a quarter at 17 of 48 sites of Ni and 12 of 44 of Ir, against 4% of all others.", "At Y, Ni1, Ni2 and Ni3, a coarser mesh of k-points may change the gradient by up to a quarter, or by 0.04 × 10²¹ V/m² where it is small.", "Where the asymmetry is near 1, Vzz's sign and axis say little."]}, "run_times": {"this_property": ["Our DFT code, r²SCAN single point with electric field gradients, 2 runs (24 atoms, spin-polarised): 2.7 min (300 k-points) and 5.0 min (648 k-points) on 16 vCPUs (Intel Xeon).", "Our DFT code, r²SCAN single point (24 atoms, 300 k-points, spin-polarised): 3.2 min on 16 vCPUs (Intel Xeon).", "Together these used 2.9 vCPU-hours."]}}